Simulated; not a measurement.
{"formula": "Sr6Mn3RuO14", "space_group": "Amm2", "property": "orbital make-up of the electronic states", "method": {"name": "r²SCAN+U (U = 1.7 eV on Mn), with Löwdin's projections of the states", "program": "our DFT code", "known_error": "In our tests on eleven compounds of Cr to Ni, VASP's U, which acts on other orbitals than our DFT code's, gave the d states 1 to 9 points more of the valence edge, in one made the lowest empty state another band's, and moved the d states' centre up by up to 0.4 eV and the anion's p down by up to 0.6 in the five where those were compared, while another choice of orbitals often changes a share by 10 to 60% of itself."}, "notes": ["Our DFT code projects the states on free atoms' orbitals, made orthogonal by Löwdin's method, and our own script averages over energy, so counts and shares are approximate.", "A shell's centre is the mean energy of the middle 80% of its filled states, over all its element's atoms, and its marks are the means around their 10% and 90% points. Its count includes its share of the bonds, so a formally empty shell has one too.", "What a shell has below the lowest energy that is counted, as in the 2s bands of N, O and F, is left out, so its count can be short.", "Energies are from the Fermi level, and states are counted down to −12 eV. A shell may have gaps between its marks, so its centre is a mean and needn't be a level. Weight in a distant band can pull a mark far out, and the centre too.", "The U lowers the filled states of the shell that it acts on and raises the empty ones, so these figures depend on its size.", "Densities of states are of both spins, and are converged to about 5%, except beside narrow peaks and in dips. Those at the Fermi level are averaged over about 0.1 eV, so beside a steep edge they take in its tail.", "The rest of the states lies in shells that aren't named, such as most elements' outer s, or in no orbital, as between the atoms. Most metals' empty p shells aren't projected on, so their neighbours' counts and shares take in part of that weight.", "The empty d shell of Sr is projected on for the shares, and not for the counts.", "The d shell of Sr is wide enough to take in part of the neighbours' states, so its weight at the Fermi level can be too high.", "The remaining notes are on the crystal's structure and ground state.", "r²SCAN+U can choose the wrong magnetic order, or give one to a crystal that really has none."], "caution": "The crystal's structure or ground state is in some doubt; see the notes after the results.", "values": {"filled_shells": {"Mn 3d": {"electrons_per_atom": 4.8, "centre_eV": -4.57, "lower_mark_eV": -6.2, "upper_mark_eV": -1.6}, "Ru 4d": {"electrons_per_atom": 5.6, "centre_eV": -5.16, "lower_mark_eV": -7.2, "upper_mark_eV": -1.1}, "O 2p": {"electrons_per_atom": 5.1, "centre_eV": -3.26, "lower_mark_eV": -6.0, "upper_mark_eV": -1.5}}, "states_at_the_fermi_level_per_eV_per_atom": 0.081, "mean_states_per_eV_per_atom_in_ranges_from_the_fermi_level": {"−1.5 to 0 eV": 0.27, "−0.3 to 0 eV": 0.085, "0 to 0.3 eV": 0.068, "0 to 1.5 eV": 0.16}, "shares_at_the_fermi_level_percent": {"Mn 3d": 53, "O 2p": 29, "Ru 4d": 6, "Sr 4d": 1, "the rest": 10}, "states_at_the_fermi_level_per_eV_per_atom_of_its_element": {"Sr 4d": 0.002, "Mn 3d": 0.34, "Ru 4d": 0.13, "O 2p": 0.041}}, "structure": {"cell": {"a": 5.472, "b": 5.472, "c": 20.106}, "sites": [["Sr", "2a", 0, 0, 0], ["Sr", "2a", 0, 0, 0.1779], ["Sr", "2a", 0, 0, 0.3677], ["Sr", "2b", 0.5, 0, 0.5012], ["Sr", "2b", 0.5, 0, 0.6781], ["Sr", "2b", 0.5, 0, 0.8674], ["Mn", "2a", 0, 0, 0.5847], ["Mn", "2a", 0, 0, 0.7786], ["Mn", "2b", 0.5, 0, 0.0831], ["Ru", "2b", 0.5, 0, 0.2782], ["O", "2a", 0, 0, 0.4896], ["O", "2a", 0, 0, 0.6833], ["O", "2a", 0, 0, 0.8745], ["O", "2b", 0.5, 0, 0.1818], ["O", "2b", 0.5, 0, 0.3766], ["O", "2b", 0.5, 0, 0.9896], ["O", "8f", 0.2501, 0.25, 0.7789], ["O", "8f", 0.25, 0.2499, 0.0867]], "relaxed_in": "r²SCAN+U (U = 1.7 eV on Mn)", "starting_structure": "a guess, made by putting other elements into another crystal's structure, and relaxing or resizing it with learned potentials"}, "ground_state": {"method": "r²SCAN+U", "program": "our DFT code", "energy_above_hull_meV_per_atom": 4, "magnetic_order": "antiferromagnetic", "kind_of_order_is_decided_in_this_method": false}, "notes_on_the_results": {"notes": ["Within 1.5 eV of the Fermi level the density of states, per eV and atom and averaged over about 0.1 eV, is highest (0.81) at the lower end of that range. Within 1.5 eV of the Fermi level it is lowest (0.023) at −0.60 eV.", "The remaining notes are on the crystal's structure and ground state.", "The magnetic order is undecided, since the lowest states are too close to rank with confidence.", "The electrons with a U may settle in several states, and this is the lowest that a search found in this cell.", "The crystal comes out as a metal with its U, which suits insulators: a U favours moments, and an order of charges or orbitals that would open a gap can be missed.", "The ground state leaves out spin–orbit coupling, which is strong on Ru, and can change or remove the moments, and with them the order and any gap."]}, "run_times": {"this_property": ["Our DFT code, r²SCAN+U single point with density of states, 2 runs (48 atoms, 147 k-points, 576-point k-mesh for the density of states, spin-polarised): 11 to 13 min each on 16 vCPUs (AMD EPYC).", "Of these, the runs added for the analysis of the shells (methods run: r²SCAN+U) used 3.0 vCPU-hours.", "Of these, the runs added for the analysis of the Fermi level (methods run: r²SCAN+U) used 3.6 vCPU-hours.", "A calculation may also rest on runs that weren't added for it."]}}